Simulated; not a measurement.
{"step": "AlF* + H* → Al* + HF*", "face": "D0₂₃-ZrAl₃(110)", "about": "Part of a network of reactions for the thermal atomic layer deposition of ZrAl3 on itself. The slab was cut from the crystal at rev-vdW-DF2's lattice (a = 4.007, c = 17.296 Å), and is 8.6 Å thick, with its lowest 57% of atoms held and Al outermost. In rev-vdW-DF2 it had the lowest surface energy of 26 endings of 5 low-index faces that aren't polar, each in its smallest cell, at chemical potentials midway between those of the film's equilibria with its two neighbouring solids. In rev-vdW-DF2's tests of this slab with Cl, CO and an adatom, a finer k-mesh than the energies' moved an energy of adsorption by up to 0.03 eV (1.9%), a wider cell (where the site was the same) by 0.01 eV (0.7%), and more held layers by 0.05 eV (3.6%), where the percentages are of those energies' mean size. The film is taken to be this form of the crystal, though it may grow in another, or be amorphous.", "method": "Plane-wave PAW DFT in our DFT code. rev-vdW-DF2 made the structures and vibrations, from starts that learned potentials proposed, and r²SCAN+rVV10, optB88-vdW and RPBE are single points on those structures. optB88-vdW is close kin to rev-vdW-DF2, so their agreement shows little, and RPBE has no dispersion, so it binds large fragments too weakly. A star marks what is adsorbed. Each fragment is alone in its cell on a clean face, where a film that grows is crowded and rough. Energies are electronic, with no zero-point energy unless they say so. The slab is Al66Zr18, with its lowest 48 atoms held, in a cell of 1.47 nm² by 25 Å, with a dipole correction. Its k-mesh is 2×2 shifted for structures and 3×3 shifted for energies, which are extrapolated from a Gaussian smearing of 0.2 eV. Each energy had a search for lower electronic states. rev-vdW-DF2's also tested for a magnet, and the other methods have spin only where it found one. Wavenumbers are with the slab held still, so by the reduced mass the stretch of a bond to one of its atoms is too low, by up to about half where that atom is much the lighter. Reactants and products are each at their lowest found, and apart, from runs that aren't among those timed here. Atoms count as bonded within 1.22 times the sum of their covalent radii plus 0.1 Å, and hollows of different stacking aren't told apart.", "search": "The learned potential PET-MAD began 36 scans and 80 guesses with the bonds half made, and refined the lowest, which it also tried at 24 other places. Another learned potential climbed from 32 copies of the lowest tops. DFT tried 4 of the lowest paths, and a lower one may exist. Moves between sites and conformers are taken to be faster than the step. One calculator jumped between all these structures, which is the likely cause of any warning on its trajectory's energy.", "known_errors": ["Against 15 barriers of small molecules on Ru, Rh, Ir and NiAl, derived from measurements (three are those of functionals that match molecular beams, one of them RPBE), the mean absolute error was 0.41 eV (46% of the mean size) in rev-vdW-DF2, 0.50 (55%) in r²SCAN+rVV10, 0.35 (39%) in optB88-vdW and 0.16 (18%) in RPBE. On average rev-vdW-DF2 put the 7 from the gas 0.56 eV (77%) too low, the 5 splittings on the surface 0.29 eV (31%) too low and the 3 recombinations 0.28 eV (22%) too high. In rev-vdW-DF2, 29 differences between them of over 0.2 eV (0.87 on average) were 58% off, and 86% had the right sign. So rev-vdW-DF2 missed our pass mark (0.2 eV and 25%, with differences under 50% off and 85% right in sign). RPBE met it. Trends between faces are barely tested. No measured case had a halogen, a precursor or a large ligand, or was on Mo or a silicide.", "In all 26 whole reactions that were checked against tabulated enthalpies (of metal halides, carbonyls and RuO₄), all four methods put the way from the gaseous precursor to the film too far uphill, by a mean 1.6 to 1.9 eV a molecule (47% to 57% of the mean size). Their spread doesn't show this error, and how it's shared among the steps is unknown.", "A random 162 steps were searched again on PET-MAD alone, about three times as hard and from another seed. In rev-vdW-DF2 its top was over 0.1 eV lower (about 14% of a typical barrier) in 24, and that much higher in 11. Only 10 of the lower ones were converged saddles that lead to the products, and those were at most 0.5 eV lower.", "As a test of the program alone, VASP made r²SCAN+rVV10 single points on the same structures for 1099 steps of smaller fragments without spin. Its barriers differed from our DFT code's by a mean 0.004 eV (0.6% of their mean size), and by at most 0.03."], "outcome": "The top is a saddle that was converged on DFT's forces, with a negative curvature along its mode. DFT relaxations from its two sides gave the structures before and after it. Those could stop at 0.05 eV/Å, so either may be a shelf and no true minimum.", "top_above_the_reactants_eV": {"rev-vdW-DF2": 2.07, "r²SCAN+rVV10": 2.28, "optB88-vdW": 2.16, "RPBE": 2.12, "range": "0.21 eV, 10% of their mean size (0.21 eV without RPBE)"}, "reaction_energy_eV": {"rev-vdW-DF2": 1.6, "r²SCAN+rVV10": 1.76, "optB88-vdW": 1.69, "RPBE": 1.55, "range": "0.21 eV, 13% of their mean size (0.16 eV without RPBE)", "signs": "agree"}, "rates": {"about": "By transition-state theory, at kT/h over the highest in free energy of the top and the two sides, with no tunnelling, diffusion or count of equivalent paths. Where two fragments meet, a constant is per site, and is to be multiplied by both coverages. The adsorbate's atoms vibrate harmonically on a rigid slab, with imaginary modes and those under 50 cm⁻¹ raised to that, which understates the entropy of what is loosely bound.", "°C": [200, 300, 400], "forward": {"rev-vdW-DF2_zero_point_change_to_the_top_eV": -0.09, "rev-vdW-DF2_prefactor_over_the_top_at_300_°C_per_s": "7.6e+12", "log10_rate_constant_per_s": {"rev-vdW-DF2": [-8.3, -4.5, -1.9], "r²SCAN+rVV10": [-10.6, -6.4, -3.5], "optB88-vdW": [-9.3, -5.4, -2.6], "RPBE": [-8.9, -5.0, -2.3], "range": [2.3, 1.9, 1.6], "range_without_RPBE": [2.3, 1.9, 1.6]}}, "backward": {"rev-vdW-DF2_zero_point_change_to_the_top_eV": -0.14, "rev-vdW-DF2_prefactor_over_the_top_at_300_°C_per_s": "2.0e+12", "log10_rate_constant_per_s": {"rev-vdW-DF2": [8.8, 9.4, 9.9], "r²SCAN+rVV10": [8.2, 8.9, 9.5], "optB88-vdW": [8.7, 9.4, 9.8], "RPBE": [7.7, 8.5, 9.1], "range": [1.1, 0.9, 0.8], "range_without_RPBE": [0.6, 0.5, 0.4]}}}, "in_rev-vdW-DF2": {"apart": {"AlF*": "Al to 5 Al", "H*": "H to 2 Al", "Al*": "Al to 5 Al", "HF*": "F to 1 Al"}, "along_the_path": {"before": {"eV_against_the_top_on_the_structures_mesh": -1.68, "parting_Al1–F2_Å": 1.85, "forming_F2–H3_Å": 2.49, "bonded": "Al to 5 Al; F to 1 Al; H to 2 Al and 1 Zr"}, "top": {"eV_against_the_top_on_the_structures_mesh": 0.0, "parting_Al1–F2_Å": 1.97, "forming_F2–H3_Å": 1.19, "bonded": "Al to 5 Al"}, "after": {"eV_against_the_top_on_the_structures_mesh": -0.42, "parting_Al1–F2_Å": 4.0, "forming_F2–H3_Å": 0.95, "bonded": "Al to 5 Al"}}, "at_the_top": {"bonds_to_the_slab_Å": {"Al1–Al(s)": [2.67, 2.72, 2.87, 2.95, 2.96]}, "own_bonds_Å": {"Al1–F2": 1.97, "F2–H3": 1.19}, "bader_charge_e": -0.3, "bader_charges_e": {"Al1": 0.42, "F2": -0.83, "H3": 0.11}, "work_function_eV": {"clean": 4.21, "with_it": 4.31}, "largest_move_of_a_slab_atom_Å": 0.38, "wavenumbers_cm-1": "993i 70 104 155 175 195 456 601 761", "structure_Å": "Al1 0.00 0.00 1.14; F2 -1.61 -0.78 1.97; H3 -2.28 -0.93 1.00; Al(s) 0.32 0.20 -1.50; Al(s) 0.83 -2.34 0.04; Al(s) 2.72 -0.26 0.04; Al(s) -0.26 2.65 -0.15; Al(s) -2.30 0.80 -0.36"}}, "run_times": ["a search for a fragment's poses with the learned potential PET-MAD (86 atoms): 173 s on 16 vCPUs (Intel Xeon).", "a search for a step's saddles with the learned potential PET-MAD (87 atoms): 4,142 s on 16 vCPUs (AMD EPYC).", "rev-vdW-DF2 search for a saddle and its ends in our DFT code, with the learned potential PET-MAD choosing the steps, 2 runs (87 atoms): 634 to 2,920 s each on 16 vCPUs (AMD EPYC).", "rev-vdW-DF2 relaxation of a slab in our DFT code (84 atoms): 34 s on 16 vCPUs (Intel Xeon).", "rev-vdW-DF2 single point on a slab in our DFT code, with a search for lower electronic states, 3 runs (84 to 87 atoms): 63 to 272 s each on 16 vCPUs (AMD EPYC, Intel Xeon).", "r²SCAN+rVV10 single point on a slab in our DFT code, with a search for lower electronic states, 2 runs (84 to 87 atoms): 99 to 118 s each on 16 vCPUs (AMD EPYC).", "optB88-vdW single point on a slab in our DFT code, with a search for lower electronic states, 2 runs (84 to 87 atoms): 56 to 133 s each on 16 vCPUs (AMD EPYC, Intel Xeon).", "RPBE single point on a slab in our DFT code, with a search for lower electronic states, 2 runs (84 to 87 atoms): 31 to 51 s each on 16 vCPUs (AMD EPYC, Intel Xeon).", "searches for saddles and their ends with a learned potential, and not DFT (87 atoms): 16 s on one shared H100.", "rev-vdW-DF2 force constants of an adsorbate by finite differences in our DFT code (87 atoms): 259 s on 16 vCPUs (Intel Xeon)."]}